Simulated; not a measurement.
{"property": "adsorption energy", "adsorbate": "H", "adsorbate_name": "hydrogen atom", "adsorbate_formula": "H", "surface": "α-quartz SiO₂(0001) with 9.7 geminal silanols per nm²", "series": ["Adsorption of single atoms on α-quartz SiO₂(0001) with 9.7 geminal silanols per nm², changing the element", "Adsorption of H on hydroxylated SiO₂, changing its form and face", "Adsorption of H on α-quartz SiO₂(0001), changing how the surface is ended"], "definition": "The energy of the slab with one adsorbate, less those of the relaxed clean slab and the free adsorbate, so that a negative one means binding. It has no zero-point, thermal or spin–orbit term.", "method": "Plane-wave PAW DFT, with a dipole correction and Gaussian smearing of 0.01 eV, extrapolated to none. r²SCAN+rVV10 relaxed the slabs at a cutoff of 570 eV with the Γ point. rev-vdW-DF2, RPBE-D3, HSE06-D3 and ωB97M-V are self-consistent single points on those structures, at 510 eV (570 for ωB97M-V). D3 is the dftd3 library's, with zero damping for RPBE and Becke–Johnson damping for HSE06. The free adsorbate is in a box, at Γ. The DFT code's cutoffs are the middle of a smooth edge, and its single points have its search for lower electronic states. Its runs with the adsorbate are spin-polarised, with the total moment held.", "slab": "The slab was cut from the bulk crystal, with five planes of Si. Its lowest layers are held at the bulk's places, and their cut bonds are capped with OH. Its top was annealed with the learned potential PET-MAD-S 1.6, and r²SCAN+rVV10 then chose among several forms. Its cell has 35 Si, 84 O and 28 H, and one adsorbate on one side, which is 0.70 per nm².", "search": "The learned potential PET-MAD with D3 proposed poses from 64 starts and 8 further moves. DFT took a few steps in 11 trials, and went on to relax 4. The search didn't look for reactions with the surface or for sites beneath it, which may lie lower. Starts were put in contact, so a barrier may lie between the gas and a structure here.", "known_errors": "Against 14 measured energies of small molecules on hydroxylated silica, r²SCAN+rVV10 failed our check. It missed them by 0.51 eV on average (95% of their mean), mostly binding too strongly, and changes between like cases by 0.30 eV (326%). The other methods' errors in the energies were 83% in rev-vdW-DF2, 78% in RPBE-D3, 101% in HSE06-D3 and 93% in ωB97M-V. All but one of those cases set a powder against the best site of a small patch of glass, which has deep hollows and strained Si. They leave out additions across a Si–O bond, by a rule made after the first results. On quartz, the one crystal, r²SCAN+rVV10's error was 5%. None of those adsorbates was a radical or a reactive fragment. In 76 adsorptions of molecules on silicon and, less often, its oxide and nitride, mostly weak ones, the mean differences from our values corrected to CCSD(T) were 8% (0.05 eV) for r²SCAN+rVV10, 10% for rev-vdW-DF2, 12% for ωB97M-V, 15% for RPBE-D3 and 17% for HSE06-D3. In 70 random cases, two searches that were at least as thorough as this one differed by over 0.05 eV in five (by up to 1.2 eV, or about 50%), and in a sixth only one of them found a minimum with the molecule whole. So a lower structure is missed in a few per cent or more. In 25 cases, 1.3 to 2 times the area moved the energy by 0.02 eV on average (1%), and 0.19 at most. In 27 cases on nine crystalline faces, a slab half as thick again moved it by 0.01 eV on average (1%) and 0.08 at most, but on rutile TiO₂(110) the thickness moved it by up to 0.3 eV (12%).", "adsorption_energy_eV": {"r²SCAN+rVV10": -0.09, "rev-vdW-DF2": -0.07, "RPBE-D3": -0.05, "HSE06-D3": -0.03, "ωB97M-V": 0.03}, "agreement": "The functionals disagree on the sign, which is negative only in r²SCAN+rVV10, rev-vdW-DF2, RPBE-D3 and HSE06-D3. They span 0.12 eV, or 133% of r²SCAN+rVV10's value.", "the_same_from_half_of_H2_eV": {"r²SCAN+rVV10": 2.24, "rev-vdW-DF2": 2.36, "RPBE-D3": 2.24, "HSE06-D3": 2.23, "ωB97M-V": 2.39}, "in_r²SCAN+rVV10": {"geometry": {"about": "A bond here is a distance within 0.4 Å of the sum of two covalent radii, or 0.3 Å with H.", "binding": "No atom of it is within bonding distance of the surface, and it has no ordinary hydrogen bond.", "pair_that_comes_nearest_to_a_bond_ang": {"adsorbate H to surface Si": 3.25}, "height_of_its_lowest_H_over_the_outermost_O_ang": 1.39, "largest_move_in_the_slab_but_for_H_ang": {"O": 0.01}, "shortest_distance_to_its_periodic_images_ang": 12.88}, "parts_of_the_energy_eV": {"straining_the_slab": 0.0, "joining_the_two_in_those_shapes": -0.09}, "rVV10's_term_within_the_whole_eV": -0.04, "bader_charges_e": {"net_on_the_adsorbate's_atoms": 0.01}, "shift_of_the_vacuum_level_on_adsorption_eV": 0.0, "moments_muB": {"free_adsorbate": 1.0, "clean_slab": 0.0, "slab_with_the_adsorbate": 1.0, "of_which_on_the_adsorbate_by_hirshfeld": 0.87}, "vibrations": {"about": "Harmonic and unscaled. The slab is fixed. Modes against the surface are rough, and those under 100 cm⁻¹ aren't listed.", "adsorbed_per_cm": [215, 183, 156], "change_of_zero_point_energy_on_adsorption_eV": 0.03}, "structure": {"about": "In Å, from the slab's nearest atom, with z along the outward normal.", "cell_ang": [[12.878, 0.0, 0.0], [-6.439, 11.153, 0.0], [0.0, 0.0, 26.0]], "adsorbate": ["H -2.22 0.40 1.37"], "nearest_atoms_of_the_slab": ["H 0.00 0.00 0.00", "H -2.21 2.81 0.10", "H -1.29 -1.96 0.10", "O -2.76 -0.17 -1.40", "H -4.60 1.59 -0.01", "O -4.94 -0.17 0.10", "O -1.25 3.01 0.10", "O 0.41 0.86 -0.19", "O -0.34 -1.77 0.10", "O -4.19 2.46 -0.19", "Si -4.01 -1.07 -0.91", "O -3.27 -2.32 -0.19", "Si -0.33 2.12 -0.90"]}}, "orbital_levels_from_the_vacuum_eV": {"about": "A thin slab's edges differ from a thick crystal's, and may be those of either face. An empty level within 1.2 eV of the vacuum is left out.", "r²SCAN+rVV10": {"clean_slab_over_the_whole_zone": {"highest_filled": -8.37, "lowest_empty": -1.91}, "free_adsorbate": {"highest_filled": -7.98}, "with_the_adsorbate_on_the_mesh": {"highest_filled": -8.15, "lowest_empty": -3.17, "shares_of_those_on_the_adsorbate": [0.83, 0.78]}}, "HSE06": {"clean_slab_over_the_whole_zone": {"highest_filled": -9.29, "lowest_empty": -1.64}, "free_adsorbate": {"highest_filled": -8.71}, "with_the_adsorbate_on_the_mesh": {"highest_filled": -8.83, "lowest_empty": -1.9, "shares_of_those_on_the_adsorbate": [0.87, 0.4]}}}, "runs_below": "They are those on the slab with its adsorbate, and any that ran out of memory. The references' had like inputs, and are left out with their warnings. The first steps were stopped after six on purpose, which the DFT code can call a failure.", "run_times": ["search for poses with the learned potential PET-MAD-S 1.6.0 and D3 (148 atoms): 1,254 s on 16 vCPUs (AMD EPYC).", "r²SCAN+rVV10 first steps from several poses in the DFT code, 3 runs (148 atoms): 246 to 604 s each on 8 vCPUs (AMD EPYC).", "r²SCAN+rVV10 relaxation, 4 runs (148 atoms): 177 to 577 s each on 8 vCPUs (AMD EPYC).", "r²SCAN+rVV10 forces at displaced structures, for vibrations, in the DFT code (148 atoms): 336 s on 8 vCPUs (AMD EPYC).", "r²SCAN+rVV10 single point (148 atoms): 221 s on 8 vCPUs (AMD EPYC).", "rev-vdW-DF2 and RPBE single points (148 atoms): 128 s on 8 vCPUs (AMD EPYC).", "HSE06 single point (148 atoms): 16 s on one H200.", "ωB97M-V single point (148 atoms): 29 s on one H200."]}